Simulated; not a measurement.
{"formula": "Co21Ge2B6", "space_group": "Fm-3m", "property": "shifts of the vibrations at Γ with pressure", "method": {"name": "harmonic modes at Γ, from force constants by displacements in r²SCAN, in cells with 2% less and more volume, with the shape and atoms relaxed, in the same magnetic order", "program": "The DFT code, with our own scripts for the modes and their slopes", "known_error": "In our only test on a metal, Sb, the slope was nearly twice the measured one, while in 14 insulators without moments, half of 62 measured slopes, all under 10 cm⁻¹ per GPa, were met within 0.4."}, "notes": ["A Grüneisen parameter is −d ln ν/d ln V, and a slope is that times the frequency over the bulk modulus, both at zero pressure and 0 K.", "In our tests, two codes' Grüneisen parameters differed by up to 0.15 for lines above 170 cm⁻¹, and mostly by up to 0.4 for those from 90 to 150, and none under 90 was compared. For a line near 90 cm⁻¹ that pressure softens fast, they were −5.9 and −4.4.", "The k-points can move a metal's low modes far: in our tests a denser mesh raised one by half in one metal, and made a large imaginary one real in another.", "The remaining notes are on the crystal's structure and ground state.", "r²SCAN puts the magnetic metals Cr, Fe and Co too low in energy beside many of their compounds, so one that has been made can seem unstable, most of all where that element is among its competing phases.", "r²SCAN can give a metal moments that are too large, or that the real one lacks, and can choose the wrong order."], "caution": "Some of these results are doubtful; see the notes after them.", "values": {"highest_mode_slope_cm-1_per_GPa": 4.2, "highest_mode_gruneisen_parameter": 1.73, "least_gruneisen_parameter_of_modes_from_50_cm-1": -0.15, "modes": [{"frequency_cm-1": 98, "symmetry": "T2g", "allowed_in": "Raman", "gruneisen_parameter": 2.4, "slope_cm-1_per_GPa": 1.0, "kinetic_energy_and_motion": "Ge 61%, Co 39%"}, {"frequency_cm-1": 103, "symmetry": "T1u", "allowed_in": "infrared", "gruneisen_parameter": 2.9, "slope_cm-1_per_GPa": 1.3, "kinetic_energy_and_motion": "Co 70%, Ge 30%"}, {"frequency_cm-1": 132, "symmetry": "T1g", "allowed_in": "neither Raman nor infrared", "gruneisen_parameter": 2.2, "slope_cm-1_per_GPa": 1.2, "kinetic_energy_and_motion": "Co 98%"}, {"frequency_cm-1": 136, "symmetry": "Eu", "allowed_in": "neither Raman nor infrared", "gruneisen_parameter": 2.4, "slope_cm-1_per_GPa": 1.4, "kinetic_energy_and_motion": "Co 100%"}, {"frequency_cm-1": 146, "symmetry": "T1u", "allowed_in": "infrared", "gruneisen_parameter": 2.2, "slope_cm-1_per_GPa": 1.4, "kinetic_energy_and_motion": "Co 63%, Ge 33%"}, {"frequency_cm-1": 176, "symmetry": "T2u", "allowed_in": "neither Raman nor infrared", "gruneisen_parameter": 1.88, "slope_cm-1_per_GPa": 1.4, "kinetic_energy_and_motion": "Co 100%"}, {"frequency_cm-1": 183, "symmetry": "Eg", "allowed_in": "Raman", "gruneisen_parameter": -0.15, "slope_cm-1_per_GPa": -0.1, "kinetic_energy_and_motion": "Co 92%"}, {"frequency_cm-1": 191, "symmetry": "T2g", "allowed_in": "Raman", "gruneisen_parameter": 1.72, "slope_cm-1_per_GPa": 1.4, "kinetic_energy_and_motion": "Co 97%"}, {"frequency_cm-1": 198, "symmetry": "T1u", "allowed_in": "infrared", "gruneisen_parameter": 2.5, "slope_cm-1_per_GPa": 2.1, "kinetic_energy_and_motion": "Co 94%"}, {"frequency_cm-1": 200, "symmetry": "T1g", "allowed_in": "neither Raman nor infrared", "gruneisen_parameter": 1.83, "slope_cm-1_per_GPa": 1.5, "kinetic_energy_and_motion": "Co 96%"}, {"frequency_cm-1": 204, "symmetry": "A2u", "allowed_in": "neither Raman nor infrared", "gruneisen_parameter": 1.85, "slope_cm-1_per_GPa": 1.6, "kinetic_energy_and_motion": "Co 100%"}, {"frequency_cm-1": 217, "symmetry": "T1g", "allowed_in": "neither Raman nor infrared", "gruneisen_parameter": 2.09, "slope_cm-1_per_GPa": 1.9, "kinetic_energy_and_motion": "Co 96%"}, {"frequency_cm-1": 220, "symmetry": "T2u", "allowed_in": "neither Raman nor infrared", "gruneisen_parameter": 2.07, "slope_cm-1_per_GPa": 1.9, "kinetic_energy_and_motion": "Co 100%"}, {"frequency_cm-1": 227, "symmetry": "A2g", "allowed_in": "neither Raman nor infrared", "gruneisen_parameter": 2.23, "slope_cm-1_per_GPa": 2.1, "kinetic_energy_and_motion": "Co 100%"}, {"frequency_cm-1": 240, "symmetry": "A2u", "allowed_in": "neither Raman nor infrared", "gruneisen_parameter": 3.25, "slope_cm-1_per_GPa": 3.3, "kinetic_energy_and_motion": "Co 100%"}, {"frequency_cm-1": 241, "symmetry": "Eu", "allowed_in": "neither Raman nor infrared", "gruneisen_parameter": 2.27, "slope_cm-1_per_GPa": 2.3, "kinetic_energy_and_motion": "Co 100%"}, {"frequency_cm-1": 246, "symmetry": "A1g", "allowed_in": "Raman", "gruneisen_parameter": 2.31, "slope_cm-1_per_GPa": 2.4, "kinetic_energy_and_motion": "Co 97%"}, {"frequency_cm-1": 247, "symmetry": "T2g", "allowed_in": "Raman", "gruneisen_parameter": 2.08, "slope_cm-1_per_GPa": 2.2, "kinetic_energy_and_motion": "Co 78%, Ge 22%"}, {"frequency_cm-1": 250, "symmetry": "T1u", "allowed_in": "infrared", "gruneisen_parameter": 2.37, "slope_cm-1_per_GPa": 2.5, "kinetic_energy_and_motion": "Co 97%"}, {"frequency_cm-1": 262, "symmetry": "Eg", "allowed_in": "Raman", "gruneisen_parameter": 1.26, "slope_cm-1_per_GPa": 1.4, "kinetic_energy_and_motion": "Co 97%"}, {"frequency_cm-1": 266, "symmetry": "T2g", "allowed_in": "Raman", "gruneisen_parameter": 2.07, "slope_cm-1_per_GPa": 2.3, "kinetic_energy_and_motion": "Co 91%"}, {"frequency_cm-1": 275, "symmetry": "T1u", "allowed_in": "infrared", "gruneisen_parameter": 1.75, "slope_cm-1_per_GPa": 2.0, "kinetic_energy_and_motion": "Co 87%"}, {"frequency_cm-1": 277, "symmetry": "T2u", "allowed_in": "neither Raman nor infrared", "gruneisen_parameter": 1.79, "slope_cm-1_per_GPa": 2.1, "kinetic_energy_and_motion": "Co 93%"}, {"frequency_cm-1": 286, "symmetry": "T2g", "allowed_in": "Raman", "gruneisen_parameter": 1.88, "slope_cm-1_per_GPa": 2.3, "kinetic_energy_and_motion": "Co 94%"}, {"frequency_cm-1": 293, "symmetry": "A1g", "allowed_in": "Raman", "gruneisen_parameter": 1.82, "slope_cm-1_per_GPa": 2.2, "kinetic_energy_and_motion": "Co 100%"}, {"frequency_cm-1": 303, "symmetry": "T1u", "allowed_in": "infrared", "gruneisen_parameter": 1.81, "slope_cm-1_per_GPa": 2.3, "kinetic_energy_and_motion": "Co 91%"}, {"frequency_cm-1": 315, "symmetry": "Eg", "allowed_in": "Raman", "gruneisen_parameter": 1.74, "slope_cm-1_per_GPa": 2.3, "kinetic_energy_and_motion": "Co 99%"}, {"frequency_cm-1": 480, "symmetry": "T1u", "allowed_in": "infrared", "gruneisen_parameter": 2.22, "slope_cm-1_per_GPa": 4.5, "kinetic_energy_and_motion": "B 94%; stretches Co–B"}, {"frequency_cm-1": 489, "symmetry": "Eg", "allowed_in": "Raman", "gruneisen_parameter": 1.9, "slope_cm-1_per_GPa": 3.9, "kinetic_energy_and_motion": "B 88%; stretches Co–B"}, {"frequency_cm-1": 505, "symmetry": "A1g", "allowed_in": "Raman", "gruneisen_parameter": 1.95, "slope_cm-1_per_GPa": 4.2, "kinetic_energy_and_motion": "B 96%; stretches Co–B"}, {"frequency_cm-1": 560, "symmetry": "T2g", "allowed_in": "Raman", "gruneisen_parameter": 2.01, "slope_cm-1_per_GPa": 4.8, "kinetic_energy_and_motion": "B 98%; stretches Co–B"}, {"frequency_cm-1": 570, "symmetry": "T1u", "allowed_in": "infrared", "gruneisen_parameter": 1.93, "slope_cm-1_per_GPa": 4.6, "kinetic_energy_and_motion": "B 93%; stretches Co–B"}, {"frequency_cm-1": 571, "symmetry": "T1g", "allowed_in": "neither Raman nor infrared", "gruneisen_parameter": 1.67, "slope_cm-1_per_GPa": 4.0, "kinetic_energy_and_motion": "B 91%; stretches Co–B"}, {"frequency_cm-1": 581, "symmetry": "T2u", "allowed_in": "neither Raman nor infrared", "gruneisen_parameter": 1.73, "slope_cm-1_per_GPa": 4.2, "kinetic_energy_and_motion": "B 92%; stretches Co–B"}], "bulk_modulus_GPa": 237}, "structure": {"cell": {"a": 10.384}, "sites": [["Co", "4a", 0, 0, 0], ["Co", "32f", 0.3802, 0.3802, 0.3802], ["Co", "48h", 0, 0.1698, 0.1698], ["Ge", "8c", 0.25, 0.25, 0.25], ["B", "24e", 0.2788, 0, 0]], "relaxed_in": "r²SCAN", "starting_structure": "a calculated one from the Materials Project"}, "ground_state": {"method": "r²SCAN", "program": "dft", "energy_above_hull_meV_per_atom": 27, "magnetic_order": "ferromagnetic"}, "notes_on_the_results": {"notes": ["If it's really a metal, free electrons largely hide the infrared lines.", "A separate calculation of its harmonic spectrum, by frozen waves, found no imaginary mode at its own wavevectors."]}, "run_times": {"this_property": ["r²SCAN relaxation in a fixed cell, 3 runs (29 atoms, 7×7×7 k-mesh, spin-polarised): from 53 s (4 steps) to 76 s (3 steps) on 16 vCPUs (AMD EPYC), summing to 3.1 min.", "r²SCAN finite-difference Γ-point phonons with their ground state, 3 runs (29 atoms, 7×7×7 k-mesh, spin-polarised): 37 to 48 min each on 16 vCPUs (AMD EPYC), summing to 2.1 h.", "Together these used 34 vCPU-hours."]}}